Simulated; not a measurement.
{"formula": "C10H10BiN11", "space_group": "Cmc2_1", "property": "band gap", "method": {"name": "HSE06, without phonons or spin–orbit coupling, but for the values that name the coupling", "program": "dft", "known_error": ""}, "notes": ["HSE06's band edges were sought on its k-mesh, at points where the ground state's bands lie at or near their edges, and where its own levels pointed to a narrower gap. So a place that symmetry doesn't fix is usually taken from those bands, and is only rough.", "The change that spin–orbit coupling makes to the gap is from HSE06 made self-consistent with it.", "Coordinates of k are in the reciprocal axes of the conventional cell.", "The remaining notes are on the crystal's structure and ground state.", "r²SCAN makes azides too stable beside N₂. So an azide can seem stable though the real one would release energy by giving off N₂."], "structure": {"cell": {"a": 21.804, "b": 10.509, "c": 6.215}, "sites": [["Bi", "4a", 0, 0.1356, 0.0114], ["C", "8b", 0.1076, 0.3088, 0.2732], ["C", "8b", 0.1466, 0.2693, 0.9347], ["C", "8b", 0.1609, 0.3703, 0.336], ["C", "8b", 0.2015, 0.3286, 0.9853], ["C", "8b", 0.2088, 0.3804, 0.1897], ["N", "4a", 0, 0.2605, 0.705], ["N", "4a", 0, 0.3743, 0.7362], ["N", "4a", 0, 0.4829, 0.7556], ["N", "8b", 0.0652, 0.0062, 0.8066], ["N", "8b", 0.1007, 0.2596, 0.0764], ["N", "8b", 0.115, 0.0209, 0.3766], ["N", "8b", 0.1628, 0.0489, 0.4377], ["H", "8b", 0.0695, 0.2971, 0.384], ["H", "8b", 0.1386, 0.2273, 0.7773], ["H", "8b", 0.1644, 0.4091, 0.4968], ["H", "8b", 0.238, 0.3349, 0.8678], ["H", "8b", 0.2513, 0.4277, 0.233]], "relaxed_in": "r²SCAN+rVV10", "starting_structure": "a measured one from the Crystallography Open Database"}, "values": {"band_gap_eV": 3.94, "gap_type": "indirect", "valence_top_at": "near k = (0.11, 0.47, 0.29)", "conduction_bottom_at": "zone-boundary point k = (1, 0, 0)", "least_direct_gap_eV": 4.02, "least_direct_gap_at": "near k = (0, 0.4, 0.19)", "band_gap_with_spin_orbit_eV": 3.49, "least_direct_gap_with_spin_orbit_eV": 3.53}, "ground_state": {"method": "r²SCAN+rVV10", "program": "dft", "energy_above_hull_meV_per_atom": 345, "band_gap_eV": 3.15, "band_gap_with_spin_orbit_eV": 2.85, "magnetic_order": "none"}, "run_times": {"this_property": ["HSE06 single point with band energies, 2 runs (64 atoms, 9 k-points): 59 s (bands at 5 k-points) and 62 s (bands at 7 k-points) on 16 vCPUs (Intel Xeon).", "HSE06+SOC single point with band energies (64 atoms, 9 k-points, bands at 5 k-points): 10 min on 32 vCPUs (Intel Xeon).", "Together these used 5.9 vCPU-hours."]}}